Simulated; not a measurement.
{"formula": "BaAu2In", "space_group": "P6_3/mmc", "property": "Bader charges", "method": {"name": "r²SCAN, with Bader's analysis of the density", "program": "our DFT code", "known_error": "In our tests on over 100 crystals, our DFT code's and VASP's mean charges of an element differed by 0.01 e in the median, and by about 0.3 e at most, in perchlorates, where our DFT code's match a calculation with all the electrons."}, "notes": ["A Bader charge is not an oxidation state: in a salt it's usually smaller, and in an alloy it also counts how the atoms share the space.", "Our own script averages the atoms' charges, and gives any maximum of the density on a bond between two like atoms of a non-metal or metalloid to those atoms.", "Electrons between the atoms, as in an electride, count as an atom's unless the density has a maximum there.", "The values leave out spin–orbit coupling."], "structure": {"cell": {"a": 4.79, "c": 11.191}, "sites": [["Ba", "2c", "1/3", "2/3", 0.25], ["Au", "4f", "1/3", "2/3", 0.5558], ["In", "2a", 0, 0, 0]], "relaxed_in": "r²SCAN", "starting_structure": "a calculated one from the Alexandria database"}, "values": {"mean_charges_e": {"Ba": 1.35, "Au": -0.88, "In": 0.41}, "mean_basin_volumes_Å3": {"Ba": 28.7, "Au": 29.0, "In": 24.6}}, "ground_state": {"method": "r²SCAN", "program": "our DFT code", "energy_above_hull_meV_per_atom": 80, "magnetic_order": "none"}, "notes_on_the_results": {"notes": ["The remaining notes are on the crystal's structure and ground state.", "Another structure of this formula, one from Alexandria in space group Pnma, lies 37 meV per atom below the crystal."]}, "run_times": {"this_property": ["Our DFT code, r²SCAN single point with Bader charges (8 atoms, 605 k-points): 12 s on 4 vCPUs (AMD EPYC)."]}}